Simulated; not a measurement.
{"formula": "CeAlCO", "space_group": "R-3m", "property": "band gap", "method": {"name": "HSE06, without phonons or spin–orbit coupling", "program": "dft", "known_error": "We have no test on such magnets, and in our tests on 44 magnetic insulators of 3d metals HSE06 missed the measured gap by 0.7 eV on average."}, "notes": ["The least direct gap is taken within one spin.", "HSE06's band edges were sought on its k-mesh, at points where the ground state's bands lie at or near their edges, and where its own levels pointed to a narrower gap. So a place that symmetry doesn't fix is usually taken from those bands, and is only rough.", "Coordinates of k are in the reciprocal axes of the conventional cell.", "The remaining notes are on the crystal's structure and ground state.", "r²SCAN leaves the 4f electron of trivalent Ce at the Fermi level, which can make an insulator a metal. A partly filled 4f shell has several states in r²SCAN, and a calculation can end in one that is up to 0.1 eV per atom above the lowest.", "r²SCAN can give a metal moments that are too large, or that the real one lacks, and can choose the wrong order."], "caution": "The crystal's structure or ground state is in some doubt; see the notes after the results.", "values": {"band_gap_eV": 0.5, "gap_type": "indirect", "valence_top_at": "near k = (0.3, 0.35, 1)", "conduction_bottom_at": "zone-boundary point k = (0, 0.5, 1)", "least_direct_gap_eV": 0.61, "least_direct_gap_at": "zone-boundary point k = (0, 0.5, 1)"}, "structure": {"cell": {"a": 3.576, "c": 31.587}, "sites": [["Ce", "3a", 0, 0, 0], ["Ce", "3b", 0, 0, 0.5], ["Al", "6c", 0, 0, 0.2405], ["C", "6c", 0, 0, 0.1131], ["O", "6c", 0, 0, 0.2977]], "relaxed_in": "r²SCAN", "starting_structure": "a calculated one from the Alexandria database"}, "ground_state": {"method": "r²SCAN", "program": "dft", "energy_above_hull_meV_per_atom": 73, "band_gap_eV": 0.0, "magnetic_order": "ferrimagnetic", "kind_of_order_is_decided_in_this_method": false}, "notes_on_the_results": {"notes": ["Both edges belong to the minority spin.", "The structure was relaxed as a metal's, since r²SCAN leaves it no gap.", "The remaining notes are on the crystal's structure and ground state.", "The magnetic order is undecided, since the lowest states are too close to rank with confidence."]}, "run_times": {"this_property": ["HSE06 single point with band energies, 3 runs (8 atoms, 128 k-points, spin-polarised): from 2.0 min (bands at 4 k-points) to 3.0 min (bands at 5 k-points) on 16 vCPUs (Intel Xeon), summing to 7.8 min.", "PBEsol+U single point, 2 runs (8 atoms, 25 k-points, spin-polarised): 7 s each on 4 vCPUs (Intel Xeon).", "PBEsol+U search for the lowest filling of the orbitals (8 atoms, 25 k-points, spin-polarised, light settings): 10 s on 4 vCPUs (Intel Xeon).", "Together these used 2.1 vCPU-hours."]}}